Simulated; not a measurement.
{"material": "FeZn₁₃ on InGaP₂(001)", "family": "metallic compounds on III–V and II–VI semiconductors", "design": {"semiconductor": "InGaP2", "face": "(001)", "contact": "FeZn13"}, "name": "FeZn₁₃ on InGaP₂(001)", "semiconductor": "InGaP2", "semiconductor_face": "(001)", "contact": "FeZn13", "contact_structure": "relaxed from COD 2010723", "contact_space_group": "C2/m", "spin": "parallel moments", "terminating_element": null, "segregated_element": null, "method": "Periodic cells of alternating semiconductor and contact, each with two interfaces and its own orientation of the contact, which takes the strain. The learned potential PET-MAD chose each cell's endings and arrangement. Our DFT code then relaxed all but the semiconductor's middle in r²SCAN (PAW, 480 eV). A barrier joins r²SCAN's Fermi level to the bulk's HSE06 band edges through the electrostatic potential in that middle, with spin–orbit coupling in the valence edge. It and the interface energy are means of the cell's two interfaces. The interface energy is against the bulk semiconductor and the strained contact, whose strain energy is the learned potential's, at the chemical potentials given, which are in the middle of any range that is left free, and against the pure element for any added atoms. That with no reservoir has each cell at the potentials that favour it least, of those that the two crystals allow with the difference between the two mixed elements held as given. A relaxation has settled once its forces are under 0.12 eV/Å and the next step promises under 0.03 eV, or once they are under 0.35 eV/Å and two steps have gained under 0.03 eV.", "check_against_measurements": {"summary": "This method failed its comparison with measurements on such contacts. Against 47 published barriers of cleanly laid contacts on III–V crystals, nearly all pure metals and two on an antimony-covered face, it was 0.30 eV off (root mean square), and 0.19 eV too low on average. The difference between two contacts on one crystal was 0.22 eV off, which is worse than the 0.17 eV of predicting none, though the difference between two semiconductors under one metal did beat that. These compounds, the ordered alloys and interface energies are unchecked. So these values are this method's, and aren't known to be a real contact's.", "properties": {}}, "notes": ["every interface is clean and at 0 K; the search lets the outer 3 to 4 Å of each crystal mix, which for a reactive metal can take up most or all of the contact, as that may be only 11 Å thick", "the search is short and can miss the lowest arrangement, and the barriers have no image lowering or band bending", "the k-mesh is shifted to leave out the zone's centre, so states at a band's very edge aren't sampled; a negative barrier means that the Fermi level lies in the band, and its size is rough", "VASP supplied the band edges' small steps from the k-mesh to the true extrema, and the spin–orbit shift", "the two mixed elements' chemical potentials differ as the energies of formation of InP and GaP do, or as nearly as the contact allows", "the learned potential has no spin; in r²SCAN the moments were set parallel and no other order was tried, though the real crystal may be antiferromagnetic or nonmagnetic", "InGaP₂ is an ordered crystal, which stands for the alloy with equal parts"], "caution": "Some of these results are doubtful; see the notes after them.", "electron_barrier_eV": 0.69, "hole_barrier_eV": 1.05, "hse06_band_gap_eV": 1.73, "interface_energy_J_per_m2": 0.52, "interface_energy_with_no_reservoir_J_per_m2": 0.7, "values_are": "means over the cells", "cells_without_a_result": 0, "barrier_standard_error_eV": 0.11, "barrier_standard_error_is": "from the difference between a cell's two interfaces", "chemical_potentials_against_the_elements_eV": {"In": -0.35, "Ga": -0.64, "P": -0.35, "Fe": -0.08, "Zn": -0.01}, "cells": [{"contact_face": "(201)", "contact_strains_percent": [5.6, 0.8], "area_angstrom2": 64.1, "formula": "Fe5Ga16In16P36Zn48", "electron_barrier_eV": 0.61, "hole_barrier_eV": 1.12, "interface_energy_J_per_m2": 0.54, "rough_electron_barriers_at_the_semiconductors_upper_and_lower_faces_from_the_field_in_its_middle_eV": [0.44, 0.79], "k_mesh": [4, 4, 1], "largest_force_eV_per_angstrom": 0.092, "relaxation_settled": true, "thickest_mixed_layer_angstrom": 0.0, "contact_atoms": 53, "contact_atoms_over_3.6_angstrom_from_the_semiconductors": 36, "structure_from_the_learned_potential": {"lattice_angstrom": [[-8.004, 0.0, 0.0], [-4.002, -8.004, 0.0], [2.007, -0.125, 36.15]], "species": ["Zn", "Zn", "Zn", "Zn", "Zn", "Zn", "Zn", "Zn", "Fe", "Zn", "Zn", "Zn", "Zn", "Zn", "Zn", "P", "P", "P", "P", "In", "In", "In", "In", "P", "P", "P", "P", "Ga", "Ga", "Ga", "Ga", "P", "P", "P", "P", "In", "In", "In", "In", "P", "P", "P", "P", "Ga", "Ga", "Ga", "Ga", "P", "P", "P", "P", "In", "In", "In", "In", "P", "P", "P", "P", "Ga", "Ga", "Ga", "Ga", "P", "P", "P", "P", "In", "In", "In", "In", "P", "P", "P", "P", "Ga", "Ga", "Ga", "Ga", "P", "P", "P", "P", "Zn", "Fe", "Zn", "Fe", "Zn", "Zn", "Zn", "Zn", "Zn", "Zn", "Zn", "Zn", "Zn", "Zn", "Zn", "Zn", "Zn", "Fe", "Zn", "Zn", "Zn", "Zn", "Zn", "Zn", "Zn", "Zn", "Zn", "Zn", "Zn", "Zn", "Zn", "Fe", "Zn", "Zn", "Zn", "Zn", "Zn", "Zn"], "cartesian_positions_angstrom": [[-5.997, -6.007, -15.852], [-10.002, -7.721, -15.033], [-0.638, -0.266, -15.181], [-3.354, -0.261, -15.178], [-3.779, -5.849, -14.408], [-8.214, -5.851, -14.404], [-7.251, -2.114, -14.25], [-4.725, -2.125, -14.247], [-6.002, -4.245, -13.996], [-1.994, -2.002, -13.498], [-5.995, -6.512, -13.243], [-7.959, -0.102, -12.713], [-4.026, -0.108, -12.707], [-8.048, -3.992, -12.664], [-3.972, -4.006, -12.643], [-9.996, -7.993, -11.506], [-6.014, -4.03, -11.488], [-2.002, -3.968, -11.494], [-1.989, -0.051, -11.417], [-6.002, -1.982, -9.955], [-10.004, -6.025, -9.907], [-6.005, -6.001, -9.863], [-2.001, -2.068, -9.786], [-3.991, -5.995, -8.338], [-8.015, -5.996, -8.336], [-4.044, -1.996, -8.33], [-7.961, -1.996, -8.33], [-7.997, -3.999, -7.019], [-4.003, -4.0, -7.019], [-8.009, -7.994, -7.021], [0.009, 0.01, -7.023], [-1.998, -4.0, -5.721], [-5.999, -4.006, -5.715], [-6.001, 0.0, -5.713], [-6.0, -8.005, -5.725], [-10.005, -6.003, -4.164], [-6.003, -6.003, -4.164], [-6.003, -2.001, -4.164], [-2.001, -2.001, -4.164], [-8.004, -6.003, -2.616], [-4.002, -6.003, -2.616], [-4.002, -2.001, -2.616], [-8.004, -2.001, -2.616], [-8.004, -4.002, -1.308], [-4.002, -4.002, -1.308], [-8.004, -8.004, -1.308], [0.0, 0.0, -1.308], [-2.001, -4.002, 0.0], [-6.003, -4.002, 0.0], [-6.003, 0.0, 0.0], [-6.003, -8.004, 0.0], [-10.005, -6.003, 1.549], [-6.003, -6.003, 1.549], [-6.003, -2.001, 1.549], [-2.001, -2.001, 1.549], [-8.004, -6.003, 3.098], [-4.002, -6.003, 3.098], [-4.002, -2.001, 3.098], [-8.004, -2.001, 3.098], [-8.004, -4.002, 4.406], [-4.002, -4.002, 4.406], [-8.004, -8.004, 4.406], [0.0, 0.0, 4.406], [-2.003, -3.991, 5.715], [-6.0, -4.02, 5.712], [-6.007, -0.008, 5.722], [-5.999, -8.012, 5.726], [-10.013, -5.993, 7.24], [-6.016, -2.023, 7.244], [-5.988, -6.01, 7.267], [-1.998, -2.002, 7.277], [-8.014, -6.016, 8.791], [-7.992, -2.057, 8.834], [-4.026, -2.017, 8.819], [-3.983, -5.993, 8.83], [-7.946, -0.028, 10.05], [-8.04, -8.005, 10.058], [-8.017, -4.081, 10.159], [-4.022, -3.986, 10.166], [-5.976, -7.946, 11.397], [-6.033, -4.05, 11.497], [-10.012, -3.988, 11.504], [-9.944, -7.789, 11.657], [-6.048, -1.924, 12.504], [-7.965, -0.046, 12.539], [-1.983, -1.893, 12.573], [-3.943, -0.052, 12.564], [-10.975, -5.813, 12.725], [-5.704, -6.1, 12.773], [-9.522, -3.998, 13.905], [-6.504, -3.968, 13.912], [-4.024, -1.99, 14.146], [-8.001, -6.144, 14.133], [-5.788, -0.067, 14.378], [-8.006, -1.801, 14.343], [-2.263, -0.131, 14.492], [-3.969, -4.23, 15.336], [-4.049, -6.869, 14.804], [-9.93, -5.719, 15.738], [-6.051, -5.64, 15.796], [-8.014, -4.046, 15.808], [-2.092, -2.463, 15.898], [-5.903, -2.471, 15.895], [-3.993, -0.901, 17.001], [-5.51, -7.983, 16.874], [-10.487, -8.007, 16.837], [-7.997, -6.309, 17.254], [-8.007, -2.064, 17.303], [-3.977, -5.908, 17.614], [-6.577, -4.195, 17.884], [-9.493, -4.224, 17.838], [-4.006, -3.308, 17.997], [-5.816, -1.638, 18.845], [-2.183, -1.634, 18.853], [-7.995, -0.155, 18.881], [-6.191, -6.815, 19.036], [-9.796, -6.837, 19.02], [-8.001, -5.218, 20.015], [-5.514, -4.018, 20.151], [-2.475, -4.018, 20.146], [-8.005, -2.563, 19.997]]}, "structure_relaxed_in_r2scan": {"lattice_angstrom": [[-8.004, 0.0, 0.0], [-4.002, -8.004, 0.0], [1.993, -0.059, 36.3]], "species": ["Zn", "Zn", "Zn", "Zn", "Zn", "Zn", "Zn", "Zn", "Fe", "Zn", "Zn", "Zn", "Zn", "Zn", "Zn", "P", "P", "P", "P", "In", "In", "In", "In", "P", "P", "P", "P", "Ga", "Ga", "Ga", "Ga", "P", "P", "P", "P", "In", "In", "In", "In", "P", "P", "P", "P", "Ga", "Ga", "Ga", "Ga", "P", "P", "P", "P", "In", "In", "In", "In", "P", "P", "P", "P", "Ga", "Ga", "Ga", "Ga", "P", "P", "P", "P", "In", "In", "In", "In", "P", "P", "P", "P", "Ga", "Ga", "Ga", "Ga", "P", "P", "P", "P", "Zn", "Fe", "Zn", "Fe", "Zn", "Zn", "Zn", "Zn", "Zn", "Zn", "Zn", "Zn", "Zn", "Zn", "Zn", "Zn", "Zn", "Fe", "Zn", "Zn", "Zn", "Zn", "Zn", "Zn", "Zn", "Zn", "Zn", "Zn", "Zn", "Zn", "Zn", "Fe", "Zn", "Zn", "Zn", "Zn", "Zn", "Zn"], "cartesian_positions_angstrom": [[-6.004, -5.968, -15.95], [-10.021, -7.799, -15.43], [-0.666, -0.222, -15.21], [-3.356, -0.218, -15.213], [-3.777, -5.84, -14.385], [-8.257, -5.86, -14.394], [-7.283, -2.069, -14.307], [-4.705, -2.085, -14.263], [-6.006, -4.209, -14.026], [-2.013, -1.954, -13.542], [-6.02, -6.542, -13.33], [-7.961, -0.068, -12.73], [-4.018, -0.108, -12.718], [-8.046, -3.952, -12.667], [-3.975, -3.959, -12.634], [-9.994, -8.012, -11.53], [-6.016, -4.037, -11.461], [-2.001, -3.974, -11.492], [-1.983, -0.033, -11.416], [-6.003, -1.987, -9.956], [-9.997, -6.04, -9.937], [-6.002, -5.998, -9.858], [-1.996, -2.068, -9.817], [-3.977, -6.002, -8.339], [-8.021, -6.003, -8.332], [-4.034, -2.0, -8.332], [-7.967, -2.0, -8.327], [-8.001, -4.003, -7.024], [-4.0, -4.003, -7.028], [-8.009, -8.003, -7.025], [0.007, 0.004, -7.026], [-1.999, -3.999, -5.714], [-6.0, -4.005, -5.714], [-6.002, -0.0, -5.709], [-6.002, -8.003, -5.719], [-10.005, -6.003, -4.164], [-6.003, -6.003, -4.164], [-6.003, -2.001, -4.164], [-2.001, -2.001, -4.164], [-8.004, -6.003, -2.616], [-4.002, -6.003, -2.616], [-4.002, -2.001, -2.616], [-8.004, -2.001, -2.616], [-8.004, -4.002, -1.308], [-4.002, -4.002, -1.308], [-8.004, -8.004, -1.308], [0.0, 0.0, -1.308], [-2.001, -4.002, 0.0], [-6.003, -4.002, 0.0], [-6.003, 0.0, 0.0], [-6.003, -8.004, 0.0], [-10.005, -6.003, 1.549], [-6.003, -6.003, 1.549], [-6.003, -2.001, 1.549], [-2.001, -2.001, 1.549], [-8.004, -6.003, 3.098], [-4.002, -6.003, 3.098], [-4.002, -2.001, 3.098], [-8.004, -2.001, 3.098], [-8.004, -4.002, 4.406], [-4.002, -4.002, 4.406], [-8.004, -8.004, 4.406], [0.0, 0.0, 4.406], [-2.002, -3.992, 5.695], [-6.002, -4.0, 5.694], [-6.005, -0.004, 5.733], [-6.001, -8.008, 5.732], [-10.009, -5.976, 7.245], [-6.002, -2.028, 7.266], [-5.998, -5.981, 7.252], [-2.002, -2.021, 7.273], [-8.006, -5.953, 8.793], [-8.001, -2.104, 8.82], [-4.005, -2.031, 8.829], [-3.999, -5.915, 8.801], [-7.979, -0.005, 9.884], [-8.017, -7.974, 9.985], [-8.005, -4.061, 10.26], [-4.0, -3.971, 10.249], [-5.952, -7.978, 11.293], [-5.999, -4.036, 11.576], [-10.01, -4.046, 11.581], [-10.051, -7.959, 11.346], [-6.061, -1.877, 12.626], [-8.032, -0.062, 12.672], [-1.953, -1.886, 12.603], [-3.983, -0.055, 12.565], [-10.349, -6.133, 12.807], [-5.711, -6.145, 12.778], [-9.685, -3.943, 14.041], [-6.372, -3.952, 14.023], [-3.995, -2.11, 14.205], [-8.009, -6.061, 14.146], [-5.687, -0.131, 14.566], [-8.006, -1.856, 14.467], [-2.298, -0.135, 14.553], [-3.989, -4.248, 15.532], [-4.005, -6.853, 14.851], [-9.917, -5.758, 15.819], [-6.081, -5.727, 15.821], [-8.018, -4.057, 15.882], [-2.136, -2.452, 16.077], [-5.889, -2.474, 16.068], [-4.02, -0.937, 17.026], [-5.588, -7.988, 16.985], [-10.454, -8.01, 16.989], [-8.002, -6.357, 17.369], [-8.012, -2.04, 17.402], [-4.0, -5.898, 17.607], [-6.581, -4.191, 17.987], [-9.464, -4.193, 17.974], [-4.019, -3.337, 18.159], [-5.649, -1.559, 19.09], [-2.329, -1.58, 19.054], [-8.019, -0.119, 18.966], [-6.203, -6.698, 19.159], [-9.831, -6.69, 19.155], [-8.02, -5.16, 20.15], [-5.613, -3.977, 20.303], [-2.436, -3.96, 20.297], [-8.004, -2.534, 20.048]]}}, {"contact_face": "(110)", "contact_strains_percent": [6.0, -6.3], "area_angstrom2": 96.1, "formula": "Fe9Ga24In24P54Zn98", "electron_barrier_eV": 0.76, "hole_barrier_eV": 0.98, "interface_energy_J_per_m2": 0.5, "rough_electron_barriers_at_the_semiconductors_upper_and_lower_faces_from_the_field_in_its_middle_eV": [0.89, 0.63], "k_mesh": [4, 2, 1], "largest_force_eV_per_angstrom": 0.105, "relaxation_settled": true, "thickest_mixed_layer_angstrom": 0.0, "contact_atoms": 107, "contact_atoms_over_3.6_angstrom_from_the_semiconductors": 78, "structure_from_the_learned_potential": {"lattice_angstrom": [[8.004, 0.0, 0.0], [0.0, 12.006, 0.0], [0.67, -2.055, 40.531]], "species": ["Zn", "Zn", "Zn", "Zn", "Zn", "Zn", "Zn", "Zn", "Zn", "Zn", "Zn", "Zn", "Zn", "Zn", "Zn", "Zn", "Zn", "Fe", "Zn", "Fe", "Zn", "Zn", "Zn", "Zn", "Fe", "Zn", "Zn", "P", "P", "P", "P", "P", "P", "In", "In", "In", "In", "In", "In", "P", "P", "P", "P", "P", "P", "Ga", "Ga", "Ga", "Ga", "Ga", "Ga", "P", "P", "P", "P", "P", "P", "In", "In", "In", "In", "In", "In", "P", "P", "P", "P", "P", "P", "Ga", "Ga", "Ga", "Ga", "Ga", "Ga", "P", "P", "P", "P", "P", "P", "In", "In", "In", "In", "In", "In", "P", "P", "P", "P", "P", "P", "Ga", "Ga", "Ga", "Ga", "Ga", "Ga", "P", "P", "P", "P", "P", "P", "In", "In", "In", "In", "In", "In", "P", "P", "P", "P", "P", "P", "Ga", "Ga", "Ga", "Ga", "Ga", "Ga", "P", "P", "P", "P", "P", "P", "Zn", "Zn", "Zn", "Zn", "Zn", "Zn", "Zn", "Zn", "Zn", "Zn", "Zn", "Zn", "Zn", "Zn", "Zn", "Zn", "Zn", "Fe", "Zn", "Fe", "Zn", "Zn", "Fe", "Zn", "Zn", "Zn", "Zn", "Zn", "Zn", "Zn", "Zn", "Zn", "Zn", "Zn", "Zn", "Zn", "Zn", "Zn", "Zn", "Zn", "Zn", "Zn", "Zn", "Zn", "Zn", "Zn", "Zn", "Zn", "Zn", "Zn", "Zn", "Zn", "Zn", "Zn", "Zn", "Zn", "Fe", "Fe", "Fe", "Zn", "Zn", "Zn", "Zn", "Zn", "Zn", "Zn", "Zn", "Zn", "Zn", "Zn", "Zn", "Zn", "Zn", "Zn", "Zn", "Zn", "Zn", "Zn", "Zn", "Zn"], "cartesian_positions_angstrom": [[6.427, 11.43, -15.989], [6.317, 3.871, -15.647], [3.682, 7.992, -15.566], [0.198, 7.975, -15.555], [1.134, 4.106, -15.354], [3.689, 3.49, -15.561], [1.34, 11.508, -15.33], [3.965, 0.467, -15.239], [7.38, 1.526, -14.865], [1.93, 1.87, -14.531], [4.658, 5.69, -14.606], [7.356, 5.792, -14.501], [1.94, 6.458, -14.315], [4.461, 10.086, -14.379], [5.886, 7.917, -14.269], [1.911, 9.318, -13.978], [7.333, 10.005, -13.867], [5.862, 11.968, -13.661], [5.129, 2.313, -13.636], [0.138, 7.776, -13.093], [0.323, 3.092, -12.981], [0.185, 0.216, -12.824], [3.759, 12.028, -12.626], [3.967, 4.675, -12.422], [6.008, 6.085, -12.381], [3.984, 7.42, -12.43], [0.422, 5.575, -12.193], [6.214, 3.791, -11.992], [6.506, 8.092, -11.746], [1.87, 7.998, -11.606], [6.032, 0.009, -11.531], [2.021, 4.033, -11.386], [1.919, 0.057, -11.34], [6.035, 2.102, -9.997], [6.042, 9.986, -9.964], [1.967, 9.955, -9.941], [5.985, 5.977, -9.879], [2.001, 6.113, -9.779], [1.99, 2.034, -9.777], [4.011, 9.97, -8.414], [4.066, 2.033, -8.36], [8.0, 9.988, -8.346], [7.955, 2.03, -8.317], [7.962, 6.006, -8.29], [4.022, 6.007, -8.284], [-0.003, -0.004, -7.037], [-0.01, 4.005, -6.993], [-0.02, 8.021, -7.004], [4.034, 11.994, -7.079], [4.01, 3.989, -6.999], [4.016, 8.034, -7.014], [6.005, -0.007, -5.731], [6.001, 4.004, -5.699], [5.998, 8.011, -5.703], [2.023, 12.005, -5.755], [2.003, 3.999, -5.714], [2.002, 8.006, -5.724], [6.003, 10.005, -4.164], [6.003, 2.001, -4.164], [6.003, 6.003, -4.164], [2.001, 10.005, -4.164], [2.001, 2.001, -4.164], [2.001, 6.003, -4.164], [8.004, 10.005, -2.616], [0.0, 2.001, -2.616], [0.0, 6.003, -2.616], [4.002, 10.005, -2.616], [4.002, 2.001, -2.616], [4.002, 6.003, -2.616], [0.0, 0.0, -1.308], [0.0, 4.002, -1.308], [0.0, 8.004, -1.308], [4.002, 12.006, -1.308], [4.002, 4.002, -1.308], [4.002, 8.004, -1.308], [6.003, 0.0, 0.0], [6.003, 4.002, 0.0], [6.003, 8.004, 0.0], [2.001, 12.006, 0.0], [2.001, 4.002, 0.0], [2.001, 8.004, 0.0], [6.003, 10.005, 1.549], [6.003, 2.001, 1.549], [6.003, 6.003, 1.549], [2.001, 10.005, 1.549], [2.001, 2.001, 1.549], [2.001, 6.003, 1.549], [8.004, 10.005, 3.098], [0.0, 2.001, 3.098], [0.0, 6.003, 3.098], [4.002, 10.005, 3.098], [4.002, 2.001, 3.098], [4.002, 6.003, 3.098], [0.0, 0.0, 4.406], [0.0, 4.002, 4.406], [0.0, 8.004, 4.406], [4.002, 12.006, 4.406], [4.002, 4.002, 4.406], [4.002, 8.004, 4.406], [6.006, 0.009, 5.704], [6.005, 3.989, 5.702], [6.006, 7.999, 5.697], [1.996, 11.999, 5.724], [2.001, 3.993, 5.721], [2.002, 7.996, 5.719], [6.004, 10.007, 7.229], [6.02, 5.994, 7.231], [2.033, 5.996, 7.275], [6.001, 2.002, 7.268], [1.979, 9.994, 7.279], [1.966, 1.996, 7.282], [4.018, 10.02, 8.786], [0.003, 5.963, 8.793], [3.991, 2.005, 8.803], [4.058, 6.004, 8.823], [7.964, 9.976, 8.823], [7.975, 1.983, 8.862], [4.031, 8.039, 10.083], [8.014, 7.945, 10.084], [4.005, 12.013, 10.099], [4.04, 3.986, 10.122], [7.907, 11.963, 10.155], [7.961, 4.011, 10.154], [2.026, 8.015, 11.356], [1.965, 11.936, 11.393], [2.029, 4.089, 11.427], [5.913, 11.98, 11.503], [6.01, 3.934, 11.535], [6.052, 7.886, 11.575], [2.104, 1.998, 12.471], [5.514, 10.042, 12.674], [2.46, 6.206, 12.72], [1.81, 9.893, 12.71], [5.334, 5.827, 12.795], [5.952, 1.878, 12.855], [7.636, 8.626, 13.467], [7.185, 3.98, 13.912], [4.525, 8.028, 13.882], [2.358, 4.034, 13.9], [1.818, 0.035, 13.95], [3.711, 1.702, 14.669], [7.383, 0.013, 14.721], [2.084, 8.004, 14.738], [4.794, 3.985, 14.953], [3.488, 10.253, 14.871], [0.746, 2.243, 15.034], [3.562, 6.042, 14.948], [0.753, 5.773, 14.962], [0.808, 10.042, 15.039], [6.19, 6.212, 15.207], [6.109, 9.806, 15.244], [6.181, 2.055, 15.221], [5.096, 0.083, 15.988], [7.808, 8.087, 16.134], [2.411, 4.214, 16.37], [4.575, 7.842, 16.461], [7.118, 3.795, 16.582], [1.947, 11.809, 16.465], [7.406, 1.354, 17.22], [2.034, 9.385, 17.152], [4.607, 5.448, 17.271], [7.673, 10.535, 17.276], [2.26, 6.675, 17.102], [4.883, 2.378, 17.31], [4.712, 10.093, 17.44], [7.612, 5.982, 17.479], [2.118, 2.021, 17.464], [5.974, 11.865, 18.737], [0.617, 7.88, 18.74], [3.327, 3.815, 18.783], [3.121, 11.359, 18.929], [5.867, 7.267, 18.947], [0.475, 3.29, 19.018], [3.45, 8.354, 18.957], [6.1, 4.439, 19.044], [0.745, 0.423, 19.055], [6.2, 2.026, 19.859], [0.915, 10.015, 19.868], [3.66, 5.966, 19.866], [5.711, 9.686, 19.869], [0.353, 5.714, 19.954], [2.993, 1.727, 19.981], [4.663, 0.106, 21.111], [7.367, 8.146, 21.159], [2.017, 4.132, 21.181], [1.992, 11.843, 21.207], [4.648, 7.839, 21.151], [7.286, 3.836, 21.24], [3.293, 9.824, 21.145], [6.002, 5.86, 21.236], [0.626, 1.849, 21.23], [7.274, 11.569, 21.215], [1.995, 7.536, 21.147], [4.602, 3.603, 21.293], [6.2, 1.966, 22.442], [0.968, 10.028, 22.523], [3.636, 5.929, 22.48], [5.568, 9.707, 22.467], [0.35, 5.707, 22.523], [2.978, 1.704, 22.595], [0.58, 3.33, 23.377], [3.262, 11.253, 23.346], [6.0, 7.28, 23.379], [0.77, 0.404, 23.375], [3.502, 8.311, 23.432], [6.175, 4.457, 23.506], [6.12, 11.787, 23.654], [0.829, 7.858, 23.51], [3.474, 3.782, 23.84]]}, "structure_relaxed_in_r2scan": {"lattice_angstrom": [[8.004, 0.0, 0.0], [0.0, 12.006, 0.0], [0.868, -2.002, 40.574]], "species": ["Zn", "Zn", "Zn", "Zn", "Zn", "Zn", "Zn", "Zn", "Zn", "Zn", "Zn", "Zn", "Zn", "Zn", "Zn", "Zn", "Zn", "Fe", "Zn", "Fe", "Zn", "Zn", "Zn", "Zn", "Fe", "Zn", "Zn", "P", "P", "P", "P", "P", "P", "In", "In", "In", "In", "In", "In", "P", "P", "P", "P", "P", "P", "Ga", "Ga", "Ga", "Ga", "Ga", "Ga", "P", "P", "P", "P", "P", "P", "In", "In", "In", "In", "In", "In", "P", "P", "P", "P", "P", "P", "Ga", "Ga", "Ga", "Ga", "Ga", "Ga", "P", "P", "P", "P", "P", "P", "In", "In", "In", "In", "In", "In", "P", "P", "P", "P", "P", "P", "Ga", "Ga", "Ga", "Ga", "Ga", "Ga", "P", "P", "P", "P", "P", "P", "In", "In", "In", "In", "In", "In", "P", "P", "P", "P", "P", "P", "Ga", "Ga", "Ga", "Ga", "Ga", "Ga", "P", "P", "P", "P", "P", "P", "Zn", "Zn", "Zn", "Zn", "Zn", "Zn", "Zn", "Zn", "Zn", "Zn", "Zn", "Zn", "Zn", "Zn", "Zn", "Zn", "Zn", "Fe", "Zn", "Fe", "Zn", "Zn", "Fe", "Zn", "Zn", "Zn", "Zn", "Zn", "Zn", "Zn", "Zn", "Zn", "Zn", "Zn", "Zn", "Zn", "Zn", "Zn", "Zn", "Zn", "Zn", "Zn", "Zn", "Zn", "Zn", "Zn", "Zn", "Zn", "Zn", "Zn", "Zn", "Zn", "Zn", "Zn", "Zn", "Zn", "Fe", "Fe", "Fe", "Zn", "Zn", "Zn", "Zn", "Zn", "Zn", "Zn", "Zn", "Zn", "Zn", "Zn", "Zn", "Zn", "Zn", "Zn", "Zn", "Zn", "Zn", "Zn", "Zn", "Zn"], "cartesian_positions_angstrom": [[6.338, 11.494, -16.114], [6.288, 3.852, -15.671], [3.535, 7.984, -15.555], [0.662, 7.839, -15.712], [1.042, 3.973, -15.393], [3.61, 3.525, -15.684], [1.129, 11.584, -15.374], [3.839, 0.284, -15.297], [7.466, 1.627, -14.886], [2.063, 1.863, -14.381], [4.62, 5.7, -14.669], [7.442, 5.786, -14.635], [2.03, 6.278, -14.178], [4.54, 9.994, -14.344], [6.029, 7.888, -14.717], [1.959, 9.396, -13.93], [7.374, 9.98, -14.137], [5.947, 12.024, -13.732], [5.016, 2.364, -13.764], [0.058, 7.805, -13.054], [0.22, 3.034, -12.915], [0.157, 0.149, -12.754], [3.761, 12.045, -12.692], [3.91, 4.532, -12.635], [6.069, 6.087, -12.483], [3.999, 7.598, -12.688], [0.439, 5.528, -12.249], [6.118, 3.82, -11.877], [6.21, 8.157, -11.742], [1.929, 7.959, -11.604], [5.945, 0.06, -11.486], [2.022, 3.995, -11.426], [1.942, 0.022, -11.351], [6.006, 2.118, -9.948], [5.991, 10.01, -9.956], [1.964, 9.935, -9.944], [6.035, 6.051, -9.921], [2.046, 6.058, -9.818], [1.997, 2.006, -9.801], [3.987, 9.98, -8.389], [4.04, 2.024, -8.335], [7.981, 9.988, -8.364], [7.965, 2.018, -8.326], [8.005, 6.005, -8.32], [4.061, 6.01, -8.32], [-0.012, -0.012, -7.044], [-0.0, 4.004, -7.011], [-0.013, 8.015, -7.022], [4.009, 11.992, -7.057], [4.016, 4.0, -7.009], [4.016, 8.024, -7.022], [5.997, -0.006, -5.726], [6.009, 4.006, -5.704], [6.003, 8.007, -5.707], [2.002, 12.005, -5.74], [2.007, 4.004, -5.717], [2.002, 8.006, -5.727], [6.003, 10.005, -4.164], [6.003, 2.001, -4.164], [6.003, 6.003, -4.164], [2.001, 10.005, -4.164], [2.001, 2.001, -4.164], [2.001, 6.003, -4.164], [8.004, 10.005, -2.616], [0.0, 2.001, -2.616], [0.0, 6.003, -2.616], [4.002, 10.005, -2.616], [4.002, 2.001, -2.616], [4.002, 6.003, -2.616], [0.0, 0.0, -1.308], [0.0, 4.002, -1.308], [0.0, 8.004, -1.308], [4.002, 12.006, -1.308], [4.002, 4.002, -1.308], [4.002, 8.004, -1.308], [6.003, 0.0, 0.0], [6.003, 4.002, 0.0], [6.003, 8.004, 0.0], [2.001, 12.006, 0.0], [2.001, 4.002, 0.0], [2.001, 8.004, 0.0], [6.003, 10.005, 1.549], [6.003, 2.001, 1.549], [6.003, 6.003, 1.549], [2.001, 10.005, 1.549], [2.001, 2.001, 1.549], [2.001, 6.003, 1.549], [8.004, 10.005, 3.098], [0.0, 2.001, 3.098], [0.0, 6.003, 3.098], [4.002, 10.005, 3.098], [4.002, 2.001, 3.098], [4.002, 6.003, 3.098], [0.0, 0.0, 4.406], [0.0, 4.002, 4.406], [0.0, 8.004, 4.406], [4.002, 12.006, 4.406], [4.002, 4.002, 4.406], [4.002, 8.004, 4.406], [6.005, 0.01, 5.704], [6.002, 3.985, 5.702], [6.003, 7.999, 5.703], [1.997, 12.001, 5.725], [2.003, 3.991, 5.719], [2.002, 7.998, 5.72], [6.003, 10.01, 7.236], [6.013, 5.986, 7.237], [2.031, 5.992, 7.276], [6.006, 1.998, 7.277], [1.979, 9.995, 7.283], [1.987, 1.996, 7.291], [4.016, 10.015, 8.788], [0.0, 5.962, 8.786], [4.005, 1.984, 8.826], [4.048, 5.984, 8.819], [7.965, 9.984, 8.819], [7.989, 1.999, 8.85], [4.034, 8.022, 10.076], [7.998, 7.946, 10.079], [4.022, 11.984, 10.14], [4.059, 3.977, 10.137], [7.913, 11.984, 10.141], [7.973, 4.013, 10.161], [2.014, 8.002, 11.309], [1.958, 11.926, 11.404], [2.035, 4.071, 11.431], [5.958, 11.976, 11.506], [6.028, 3.962, 11.541], [6.026, 7.923, 11.541], [2.102, 1.993, 12.486], [5.956, 10.027, 12.735], [2.462, 6.213, 12.68], [1.746, 9.826, 12.69], [5.457, 5.89, 12.816], [5.975, 1.902, 12.806], [7.622, 8.19, 13.721], [7.156, 4.003, 13.993], [4.542, 8.083, 13.891], [2.258, 4.056, 13.918], [1.737, 0.007, 13.9], [3.536, 1.739, 14.791], [7.298, 0.022, 14.719], [2.11, 8.065, 14.784], [4.702, 3.995, 15.011], [3.485, 10.279, 14.864], [0.736, 2.217, 15.077], [3.514, 6.07, 14.962], [0.679, 5.916, 14.91], [0.703, 10.043, 15.02], [6.174, 6.221, 15.278], [6.04, 9.816, 15.271], [6.07, 2.045, 15.21], [4.998, 0.073, 16.042], [7.69, 8.168, 16.366], [2.229, 4.305, 16.406], [4.53, 7.861, 16.489], [6.93, 3.826, 16.658], [1.957, 11.827, 16.44], [7.403, 1.37, 17.205], [2.029, 9.406, 17.192], [4.568, 5.428, 17.288], [7.631, 10.616, 17.328], [2.221, 6.744, 17.121], [4.839, 2.267, 17.494], [4.71, 10.074, 17.491], [7.685, 5.947, 17.501], [2.095, 2.05, 17.422], [5.866, 11.93, 18.697], [0.611, 7.906, 18.785], [3.232, 3.863, 18.759], [3.092, 11.33, 18.92], [5.914, 7.268, 18.942], [0.457, 3.343, 18.944], [3.461, 8.355, 18.988], [6.06, 4.459, 19.102], [0.732, 0.475, 19.04], [6.248, 2.011, 19.927], [0.858, 10.055, 19.879], [3.692, 5.957, 19.904], [5.844, 9.708, 19.897], [0.36, 5.75, 19.977], [3.106, 1.715, 19.903], [4.703, 0.089, 21.136], [7.423, 8.127, 21.256], [2.035, 4.158, 21.122], [2.023, 11.865, 21.186], [4.681, 7.863, 21.205], [7.305, 3.848, 21.282], [3.315, 9.842, 21.155], [6.023, 5.883, 21.288], [0.679, 1.881, 21.202], [7.254, 11.644, 21.253], [1.98, 7.558, 21.144], [4.585, 3.634, 21.304], [6.141, 1.97, 22.539], [1.031, 10.028, 22.508], [3.636, 5.955, 22.533], [5.546, 9.769, 22.531], [0.329, 5.742, 22.585], [3.031, 1.753, 22.554], [0.71, 3.352, 23.361], [3.291, 11.316, 23.423], [6.055, 7.317, 23.469], [0.828, 0.436, 23.342], [3.538, 8.349, 23.523], [6.192, 4.441, 23.535], [6.192, 11.797, 23.78], [0.907, 7.863, 23.58], [3.537, 3.797, 23.872]]}}], "notes_on_the_results": {"notes": ["in cells 1 and 2 the two interfaces together are rich in the semiconductor's anions, as the search could choose among a face's endings and add atoms; a real contact with fewer to draw on could have another barrier", "the search could add or remove atoms at the chemical potentials given, as if from a reservoir, and the interface energy includes what that gained; had the two crystals been their only source, with pure elements left over or the alloy's proportions shifted, the same cells would give 0.70 J/m², or less if those elements reacted in turn", "along (001) this ordered alloy is a stack of pure planes, and the search tried only three of each face's four endings, so which parent compound's layer meets the contact, and a surplus of up to a plane, may come from that limit or from only a slight preference"]}, "run_times": ["structure search with the learned potential PET-MAD, 2 runs (121 to 209 atoms): 733 to 1,377 s each on 16 vCPUs (AMD EPYC).", "r²SCAN relaxation in our DFT code (121 atoms): 550 s on 16 vCPUs (AMD EPYC).", "r²SCAN single point in our DFT code (121 atoms): 3,533 s on 16 vCPUs (AMD EPYC).", "r²SCAN relaxation in our DFT code (209 atoms): 763 s on 60 vCPUs (AMD EPYC).", "r²SCAN single point in our DFT code (209 atoms): 465 s on 60 vCPUs (AMD EPYC)."]}